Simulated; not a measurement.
{"formula": "Ti2V4O9", "space_group": "P-3c1", "property": "lattice thermal conductivity", "of": {"temperature_K": 300}, "method": {"name": "the phonons' Boltzmann equation with three-phonon, four-phonon and isotope scattering but none by spins, and wave-like tunnelling between branches, on forces from r²SCAN+U", "program": "The DFT code, phono3py 4.13 and FourPhonon 1.3, with our own scripts for the force constants", "known_error": "In our test of r²SCAN near 300 K on 44 crystals that are bonded in three dimensions, it lay typically 13% above single crystals' measured values and 50% above polycrystals', and one in ten was off by a factor of 2. None of those was a metal or a magnet, or held hydrogen."}, "notes": ["The conductivity is a mean over directions, for the perfect lattice as it is at 0 K, whether or not that survives to this temperature.", "The force constants were fitted to the forces in 48 randomly displaced supercells, with Born charges found by perturbation theory with PBEsol+U, on the crystal as relaxed in that, with a U of 2.4 eV on V.", "The forces are those of the antiferromagnetic state that was calculated, at 0 K. Heat that the spins carry is left out, and so is their scattering of phonons. That scattering would lower the lattice's part, above all where the spins are disordered. In our test at 300 K, MnF₂, MnO and MnTe, and NiO and Fe₂O₃ with a U, came out at 0.7 to 1.4 times their measured conductivities, but Cr₂O₃ at 3.4 times.", "The strongest bonds set the cubic forces' share, which says little of a loosely held atom.", "The carriers' medians are weighted by the heat that each mode carries, and that of the free path needn't be the product of the other two. These medians follow whichever modes still carry the heat, so more scattering can raise them.", "Branches are counted from the lowest at each wavevector.", "The phonons' mesh has 147 wavevectors, and a listed mode's share of the heat is that of all its equivalent wavevectors together. The modes nearest Γ also stand for the longer waves that the mesh misses, so their shares, and those of the lowest frequencies, depend on the mesh.", "Tunnelling between branches is in the conductivity, and is left out of the shares of the heat and of the medians.", "The crystal is taken as perfectly ordered, and any mixing of its elements on one kind of site, as in a solid solution, would usually lower the conductivity, and greatly if their masses differ widely.", "An element's sites are numbered in the order in which the structure lists them.", "The heat capacity and the diffusivity too are the vibrations' alone.", "Wavevectors q are in the reciprocal axes of the conventional cell.", "The remaining notes are on the crystal's structure and ground state.", "In our tests on oxides, the gap in r²SCAN with a U missed measured ones by 0.5 eV on average, and was about as often too wide as too narrow.", "r²SCAN+U can choose the wrong magnetic order, or give one to a crystal that really has none."], "structure": {"cell": {"a": 5.069, "c": 13.889}, "sites": [["Ti", "4c", 0, 0, 0.1473], ["V", "4d", "1/3", "2/3", 0.01], ["V", "4d", "1/3", "2/3", 0.3179], ["O", "6f", 0.2983, 0, 0.25], ["O", "12g", 0.0223, 0.3453, 0.9142]], "relaxed_in": "r²SCAN+U (U = 1.4 eV on Ti and 1 eV on V)", "starting_structure": "a calculated one from the Alexandria database"}, "values": {"conductivity_W_per_m_K": 15, "conductivity_by_axis_W_per_m_K": {"a": 16, "b": 16, "c": 14}, "isotopically_pure_conductivity_W_per_m_K": 15, "conductivity_in_100_nm_grains_W_per_m_K": 8.5, "conductivity_by_axis_within_one_100_nm_grain_W_per_m_K": {"a": 8.8, "b": 8.8, "c": 7.8}, "frequency_below_which_heat_is_carried_in_100_nm_grains_cm-1": {"50%": 114, "90%": 262}, "percent_of_heat_by_the_lowest_three_branches_in_100_nm_grains": 49, "lattice_thermal_diffusivity_mm2_per_s": 5.0, "isochoric_heat_capacity_MJ_per_m3_K": 3.02, "heat_carriers": {"median_free_path_nm": 70, "median_speed_km_per_s": 4.1, "median_lifetime_ps": 16, "percent_of_heat_capacity_that_carries_half_the_heat": 0.6}, "frequency_below_which_heat_is_carried_cm-1": {"50%": 88, "90%": 219}, "percent_of_heat_by_frequency_cm-1": {"0 to 50": 10, "50 to 100": 48, "100 to 150": 20, "150 to 200": 10, "200 to 250": 4, "250 to 300": 4, "over 300": 3}, "percent_of_heat_by_branch": {"1": 29, "2": 15, "3": 22, "4": 4, "5": 7, "6": 2, "7 to 90": 20}, "modes_that_carry_the_most_heat": [{"branch": 3, "at": "q = (1/7, 0, 0)", "equivalent_wavevectors": 6, "frequency_cm-1": 89, "speed_km_per_s": 8.0, "lifetime_ps": 19, "percent_of_heat": 9.1}, {"branch": 1, "at": "q = (1/7, 0, 0)", "equivalent_wavevectors": 6, "frequency_cm-1": 47, "speed_km_per_s": 4.3, "lifetime_ps": 53, "percent_of_heat": 7.3}, {"branch": 1, "at": "q = (0, 1/7, 1/3)", "equivalent_wavevectors": 6, "frequency_cm-1": 57, "speed_km_per_s": 4.1, "lifetime_ps": 72, "percent_of_heat": 7.3}, {"branch": 3, "at": "q = (0, 0, 1/3)", "equivalent_wavevectors": 2, "frequency_cm-1": 65, "speed_km_per_s": 8.0, "lifetime_ps": 41, "percent_of_heat": 5.2}, {"branch": 2, "at": "q = (0, 1/7, 1/3)", "equivalent_wavevectors": 6, "frequency_cm-1": 58, "speed_km_per_s": 4.3, "lifetime_ps": 40, "percent_of_heat": 4.5}, {"branch": 1, "at": "q = (1/7, 0, 1/3)", "equivalent_wavevectors": 6, "frequency_cm-1": 58, "speed_km_per_s": 4.3, "lifetime_ps": 37, "percent_of_heat": 4.0}, {"branch": 5, "at": "q = (1/7, 0, 1/3)", "equivalent_wavevectors": 6, "frequency_cm-1": 111, "speed_km_per_s": 7.8, "lifetime_ps": 9.6, "percent_of_heat": 3.4}, {"branch": 2, "at": "q = (1/7, 0, 0)", "equivalent_wavevectors": 6, "frequency_cm-1": 51, "speed_km_per_s": 4.6, "lifetime_ps": 18, "percent_of_heat": 2.9}], "heat_capacity_weighted_anharmonic_linewidth_percent_of_frequency": 1.0, "cubic_forces_at_classical_thermal_displacements_percent_of_harmonic": 16, "four_phonon_percent_of_heat_carrying_phonons_scattering": 3, "tunnelling_percent_of_conductivity": 4}, "ground_state": {"method": "r²SCAN+U", "program": "dft", "energy_above_hull_meV_per_atom": 0, "magnetic_order": "antiferromagnetic"}, "notes_on_the_results": {"notes": ["The conductivity would be 3% higher without four-phonon scattering, and unchanged in the relaxation-time approximation.", "Our own correction for the longest sound waves, which phono3py's mesh samples poorly, gives 19% of the conductivity.", "The grains' walls are taken to scatter every phonon. The conductivity in grains includes 0.62 W/(m K) of tunnelling, which was calculated again with the walls' scattering added to the modes' widths. The values by axis within one grain include tunnelling.", "Tunnelling isn't calculated again for the mean values without four-phonon scattering and with one isotope of each element, but is held at 0.61 W/(m K).", "By the fitted force constants, the lowest optical mode at Γ is 103 cm⁻¹, moving the atoms mostly perpendicular to c, with 45% of its kinetic energy on V (40% on V1), 30% on Ti and 24% on O (24% on O2); and the lowest mode of the waves that double the cell, at A, is 57 cm⁻¹, moving the atoms mostly perpendicular to c, with 46% of its kinetic energy on V (24% on V1 and 21% on V2), 31% on O (21% on O2) and 23% on Ti. A mode can be low because its atoms are heavy, so these shares needn't show which atom is held most loosely.", "A separate calculation of its harmonic spectrum, by frozen waves, found no imaginary mode at its own wavevectors."]}, "run_times": {"this_property": ["Drawing of randomly displaced supercells: 2 s on 4 vCPUs (AMD EPYC).", "r²SCAN+U single point, 52 runs (spin-polarised): from 52 s (90 atoms, 2×2×2 k-mesh) to 5.5 min (150 atoms, 8 k-points) on 16 vCPUs, summing to 2.1 h.", "PBEsol+U single point, 4 runs (30 atoms, spin-polarised): from 18 s (36 k-points) to 5.1 min (256 k-points) on 4 vCPUs, summing to 6.3 min.", "PBEsol+U search for the lowest filling of the orbitals (30 atoms, 9 k-points, spin-polarised, light settings): 79 s on 4 vCPUs (AMD EPYC 7R43).", "PBEsol+U relaxation (30 atoms, 72 k-points, spin-polarised, 6 steps): 2.2 min on 4 vCPUs (Intel Xeon Platinum 8375C).", "PBEsol+U single point with band energies, 2 runs (30 atoms, 144 k-points, spin-polarised): 44 s (bands at 15 k-points) and 2.1 min (bands at 55 k-points) on 4 vCPUs (Intel Xeon).", "PBEsol+U DFPT permittivity and Born charges with their ground state (30 atoms, 72 k-points, further k-points of its own for the field's response, spin-polarised): 1.9 min on 16 vCPUs (AMD EPYC).", "phono3py and FourPhonon, phonon Boltzmann transport with three-phonon scattering and randomly sampled four-phonon processes, after a fit of force constants to given forces (30 atoms, 147 three-phonon q-points): 5.4 min on 16 vCPUs (AMD EPYC).", "Together these used 36 vCPU-hours."]}}